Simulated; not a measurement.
{"formula": "Rb2UTe3O12", "space_group": "R-3m", "property": "electric field gradients and quadrupole couplings", "method": {"name": "r²SCAN", "program": "dft", "known_error": "In our tests on 74 crystals, none a known magnet or with a U, 83 quadrupole couplings lay typically 10% from the measured ones, but small ones can be far off, and in four salts with nearly degenerate d orbitals Fe's Mössbauer splittings were mostly 1.6 to 3 times too large."}, "notes": ["The gradients are for atoms at rest. Vzz is the tensor's principal value of largest size. A coupling is the size of eQVzz/h, for the isotope's tabulated quadrupole moment Q (Stone, IAEA, INDC(NDS)-0833, 2021). A site's number counts its element's sites in the structure's order.", "Spin–orbit coupling is left out, which can move the gradients at and beside U and Te. In our tests it moved some heavy elements' by next to nothing, and Bi's in Bi₂Se₃ by over half.", "The gradients are those of the magnetic state, whose order, uneven filling of the orbitals or slight distortion can give a site a gradient or an asymmetry that the structure's symmetry forbids. Where it makes a site's atoms differ, the largest is given. An NQR line leaves out the hyperfine field of that order, which would split it.", "The remaining notes are on the crystal's structure and ground state.", "A partly filled 5f shell has several states in r²SCAN, and a calculation can end in one that is up to 0.1 eV per atom above the lowest, with another gap and another ranking of the magnetic orders.", "The ground state's moments on uranium are the spins alone, without the orbital moments that spin–orbit coupling brings. The real moments on uranium, and their order, may be quite different, or they may vanish.", "r²SCAN can give a metal moments that are too large, or that the real one lacks, and can choose the wrong order."], "caution": "Some of these results are doubtful; see the notes after them.", "structure": {"cell": {"a": 7.341, "c": 18.917}, "sites": [["Rb", "6c", 0, 0, 0.3844], ["U", "3a", 0, 0, 0], ["Te", "9d", 0.5, 0, 0.5], ["O", "18h", 0.1305, 0.8695, 0.1841], ["O", "18h", 0.1367, 0.8633, 0.9336]], "relaxed_in": "r²SCAN", "starting_structure": "a calculated one from the Alexandria database"}, "values": {"sites": {"Rb": {"Vzz_1e21_V_per_m2": -0.56, "asymmetry": 0.0, "Vzz_axis": "along c", "isotope": "87Rb", "quadrupole_coupling_size_MHz": 1.81, "highest_NQR_line_MHz": 0.904}, "U": {"Vzz_1e21_V_per_m2": null}, "Te": {"Vzz_1e21_V_per_m2": -10.6, "asymmetry": 0.53}, "O1": {"Vzz_1e21_V_per_m2": 15.4, "asymmetry": 0.45, "isotope": "17O", "quadrupole_coupling_size_MHz": 9.53, "highest_NQR_line_MHz": 2.76}, "O2": {"Vzz_1e21_V_per_m2": 11.0, "asymmetry": 0.07, "isotope": "17O", "quadrupole_coupling_size_MHz": 6.82, "highest_NQR_line_MHz": 2.05}}}, "ground_state": {"method": "r²SCAN", "program": "dft", "energy_above_hull_meV_per_atom": 17, "magnetic_order": "antiferromagnetic", "kind_of_order_is_decided_in_this_method": false}, "notes_on_the_results": {"notes": ["In 10²¹ V/m², Vzz comes out as −28.2 (asymmetry 0.00) at U. That isn't given as a value, since the f shell may be partly filled, and this calculation can't be relied on for which of its orbitals are filled.", "At Te, O1 and O2, a coarser mesh of k-points may change the gradient by up to a quarter, or by 0.04 × 10²¹ V/m² where it is small.", "The remaining notes are on the crystal's structure and ground state.", "The magnetic order is undecided, since the lowest states are too close to rank with confidence.", "The ground state's Fermi level lies about 0.8 eV above a gap of about 1.8 eV, with 4 electrons between them for every 36 atoms. r²SCAN puts the filled 5f levels of uranium too high and the empty ones too low, which can close a gap. Such salts are usually insulators, so the real crystal may well have a gap."]}, "run_times": {"this_property": ["r²SCAN single point with electric field gradients, 2 runs (36 atoms, spin-polarised): 69 s (192 k-points) and 2.3 min (98 k-points) on 16 vCPUs."]}}